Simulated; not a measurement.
{"formula": "NaZnAs", "space_group": "P4/nmm", "property": "spin–orbit splittings at the band edges", "method": {"name": "r²SCAN with spin–orbit coupling", "program": "dft", "known_error": "In our tests on 11 semiconductors with no atom heavier than tellurium, r²SCAN's split-off energies were typically 5% under the measured ones (in Carrier and Wei, arXiv:cond-mat/0403409), while its gaps are usually too narrow, and its spin splittings have had only one test against measurement (Sakano et al., arXiv:1205.3005)."}, "notes": ["The bands, and so the gap, were made self-consistent with spin–orbit coupling, with no atom moved.", "The crystal has an inversion, which with time reversal keeps every level twofold, so no band's spins are split."], "values": {"r²SCAN_gap_without_the_coupling_eV": 0.94, "r²SCAN_gap_with_the_coupling_eV": 0.85, "valence_top_at": "Γ", "conduction_bottom_at": "Γ", "valence_spin_splitting_meV": 0, "valence_spin_splitting_coefficient_α_eV_Å": 0, "conduction_spin_splitting_meV": 0, "conduction_spin_splitting_coefficient_α_eV_Å": 0}, "structure": {"origin_choice": 2, "cell": {"a": 4.141, "c": 7.053}, "sites": [["Na", "2c", 0.25, 0.25, 0.3512], ["Zn", "2a", 0.75, 0.25, 0], ["As", "2c", 0.25, 0.25, 0.7829]], "relaxed_in": "r²SCAN", "starting_structure": "a calculated one from the Materials Project"}, "ground_state": {"method": "r²SCAN", "program": "dft", "energy_above_hull_meV_per_atom": 0, "magnetic_order": "none"}, "notes_on_the_results": {"notes": ["Without the coupling, neither edge is a threefold level that lies clear of the other bands, so no split-off energy is given.", "The remaining notes are on the crystal's structure and ground state.", "At its size, the gap in r²SCAN is typically 20 to 40% too narrow, by our tests, and can be under half the real one."]}, "run_times": {"this_property": ["r²SCAN+SOC single point with band energies (6 atoms, 128 k-points, with a search for the band edges over many further k-points): 6 s on 16 vCPUs (AMD EPYC)."]}}